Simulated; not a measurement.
{"formula": "Ca2LaRu", "space_group": "Cmcm", "property": "electric field gradients and quadrupole couplings", "method": {"name": "r²SCAN+rVV10", "program": "dft", "known_error": "In our tests on 74 crystals, 83 quadrupole couplings of various elements lay typically 10% from the measured ones, and within 25% four times in five, though small ones can be far off."}, "notes": ["The gradients are for atoms at rest. Vzz is the tensor's principal value of largest size. A coupling is the size of eQVzz/h, for the isotope's tabulated quadrupole moment Q (Stone, IAEA, INDC(NDS)-0833, 2021)."], "caution": "Some of these results are doubtful; see the notes after them.", "values": {"sites": {"Ca": {"Vzz_1e21_V_per_m2": 1.09, "asymmetry": 0.56, "isotope": "43Ca", "quadrupole_coupling_size_MHz": 1.08, "highest_NQR_line_MHz": 0.224}, "La": {"Vzz_1e21_V_per_m2": -11.8, "asymmetry": 0.27, "Vzz_axis": "along c", "isotope": "139La", "quadrupole_coupling_size_MHz": 58.7, "highest_NQR_line_MHz": 12.5}, "Ru": {"Vzz_1e21_V_per_m2": -8.87, "asymmetry": 0.73, "isotope": "101Ru", "quadrupole_coupling_size_MHz": 98.6, "highest_NQR_line_MHz": 27.3}}}, "structure": {"cell": {"a": 3.918, "b": 12.928, "c": 9.835}, "sites": [["Ca", "8f", 0, 0.1487, 0.0736], ["La", "4c", 0, 0.4041, 0.25], ["Ru", "4c", 0, 0.7791, 0.25]], "relaxed_in": "r²SCAN+rVV10", "starting_structure": "a calculated one from the Open Quantum Materials Database"}, "ground_state": {"method": "r²SCAN+rVV10", "program": "dft", "energy_above_hull_meV_per_atom": 29, "magnetic_order": "none"}, "notes_on_the_results": {"notes": ["At Ca and Ru, a coarser mesh of k-points may change the gradient by up to a quarter, or by 0.04 × 10²¹ V/m² where it is small.", "The remaining notes are on the crystal's structure and ground state.", "The crystal lies 29 meV per atom above another structure of this formula, one from Alexandria in space group Pnma."]}, "run_times": {"this_property": ["r²SCAN+rVV10 single point with electric field gradients, 2 runs (8 atoms): 13 s (800 k-points) and 23 s (1,800 k-points) on 16 vCPUs (AMD EPYC)."]}}